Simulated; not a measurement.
{"property": "hyperfine couplings of a paramagnetic defect, as ESR and ENDOR would see them", "host": "rutile SnO₂", "formula": "SnO2", "defect": "F on a site of O next to a vacancy of Sn", "symbol": "F_O–v_Sn", "charge": -2, "spin_S": "1/2", "method": "Every coupling is calculated by DFT, and not measured, in the plane-wave PAW program VASP 6.6.1 (a patched build), with the tensors as in Szász, Hornos, Marsman and Gali (Phys. Rev. B 88, 075202). Each is under its method's name: the screened hybrid HSE06; DD-PBE0, an unscreened hybrid with a share of 1/ε∞ = 0.243 of exact exchange (with ε∞ from r²SCAN in our DFT code); the meta-GGA r²SCAN; or the GGA PBEsol. With less exact exchange a trapped carrier tends to spread further. The cell has 120 sites, on r²SCAN's lattice from our DFT code, with the Γ point alone, a cutoff of 400 eV and the PAW files F, O and Sn_d_GW. The starting structure and the spin came from an earlier search over sites, shapes and spins, in r²SCAN and HSE06 in our DFT code. HSE06 relaxed it at that spin, aiming at forces under 0.05 eV/Å. Each method was then made self-consistent at that one structure and spin, from HSE06's orbitals. The contact term includes VASP's perturbative term for the core's polarisation at F and O, which VASP finds with a GGA's potential in every method. It leaves out the frozen core's polarisation at Sn. The calculation is scalar-relativistic, with no spin–orbit coupling, and so has no g shift and no orbital term. It has no vibrations either. Nuclear spins, moments and abundances are from EasySpin's table, after Stone (IAEA INDC(NDS)-0658 and 0650).", "lab_check": "For nuclei other than transition-metal guests' own, the method passed its check against 73 measured couplings of 45 centres: HSE06's median error in a coupling's size was 7%, with 65 within 30%. DD-PBE0's was 7%, r²SCAN's 10% and PBEsol's 19%. HSE06's median error in 16 measured quadrupole couplings' sizes was 8%, and 58 of 71 centres had the point group of their source's model. Signs weren't checked, and many of the measured values were read from abstracts or from others' tables. Another 8 measured centres have no finished calculation.", "known_error": "In tests in HSE06 on a few centres, the largest coupling of the atom with the most spin changed by up to 7% in a cell twice as large (5 centres, in SiC, AlN, Si₃N₄ and HfO₂), by up to 3% with a higher cutoff and finer grids (9 centres), and by under 1% when relaxed further (10). In the first two of those tests, weaker couplings changed by up to 11% and 6%. All of those were at the Γ point. For five more centres in smaller cells of InGaZnO₄, In₂O₃ and ZnO, three of them at a mean-value point, the higher cutoff and finer grids changed none by over 4%. In narrower gaps the spin reaches further, and the errors are larger: for Se⁺ in Si, in PBEsol, 512 sites on a mesh changed the nearest Si's coupling by about 20%, and a weaker one by over a factor of two. Each PAW file was tested on a few small radicals or free ions, against all-electron X2C in PySCF in the same functional, with the coupling's operator by our own code. Each isotope below has VASP's error in a for the worst test with s-like spin, and for the worst with pure p or d spin, whose a comes from polarisation alone, where there was such a test. Those errors are percentages of the all-electron HSE06 value, and a positive one lies on the side away from zero. With p or d spin, much of r²SCAN's and PBEsol's difference from HSE06 in a is this error in the core's treatment, so b and the atoms' spins compare the functionals more fairly. The field gradients weren't tested in that way. Quadrupole couplings of B, Zn, Ga, Ge and In may be somewhat off. Searching 61 defects again, with three times the random moves, found a lower state at 7 of their 183 stable charges (4%).", "definitions": "Couplings are for H = S·A·I, with the state's whole spin S, and include the sign of the isotope's magnetic moment. The isotropic part a is the contact term. The axial part b is half of the dipolar principal value of largest size, so an axial tensor has a + 2b along its axis and a − b across it. At g = 2, 28.0 MHz splits a line by 1 mT. Vzz is the electric field gradient's principal value of largest size, and η is |Vxx − Vyy|/|Vzz|. In the methods other than HSE06, b and Vzz are from the principal values whose axes lie nearest to HSE06's. An atom's spin is the net spin, in electrons, of all the space that is nearer to it than to any other atom, so a vacancy's is shared among its neighbours. The parts by angular momentum are those within its PAW sphere, which misses much of a diffuse orbital and can take in some of a neighbour's. Places are in Å from the defect's middle. They and the axes are in the Cartesian frame of the primitive cell below. A small v is a vacancy.", "structure_in_HSE06": {"in_words": "One F lies on a 3-fold site of O, with 2 Sn at 2.05 to 2.07 Å. A 6-fold site of Sn is empty, 2.26 Å from the F.", "atoms_as_element_x_y_z_spin": ["F 0.50 0.50 0.89 0.00", "Sn 1.94 1.93 0.71 0.00", "Sn -0.58 -0.58 2.29 0.00", "O -2.03 0.98 -0.90 0.01", "O 1.04 -1.99 -0.88 0.00", "O -1.47 -1.48 0.83 0.00", "O 0.47 0.50 -2.60 0.01", "O -1.34 -1.65 -2.67 0.91", "O 0.98 2.82 2.30 0.00", "O 2.83 0.98 2.30 0.00", "O -1.93 0.97 2.31 0.00", "O 0.97 -1.93 2.32 0.00"]}, "spin_on_all_atoms_by_element": {"HSE06": {"F": 0.0, "O": 1.01, "Sn": -0.01}, "DD-PBE0": {"F": 0.0, "O": 1.01, "Sn": -0.01}, "r²SCAN": {"F": 0.0, "O": 1.02, "Sn": -0.02}, "PBEsol": {"F": 0.0, "O": 1.02, "Sn": -0.02}}, "isotopes": {"¹⁹F": {"I": "1/2", "γ/2π_MHz/T": 40.078, "natural_abundance_percent": 100.0, "tests_on_radicals": {"with s-like spin": {"all_electron_a_in_HSE06_MHz": 999, "VASP's_error_percent": {"HSE06": -1, "r²SCAN": 7, "PBEsol": 0}}, "with pure p spin": {"all_electron_a_in_HSE06_MHz": 153, "VASP's_error_percent": {"HSE06": 32, "r²SCAN": 205, "PBEsol": 59}}, "VASP's_error_in_b_in_HSE06_percent": 1}}, "¹⁷O": {"I": "5/2", "γ/2π_MHz/T": -5.774, "Q_barn": -0.0256, "natural_abundance_percent": 0.038, "tests_on_radicals": {"with s-like spin": {"all_electron_a_in_HSE06_MHz": -275, "VASP's_error_percent": {"HSE06": 3, "r²SCAN": 15, "PBEsol": 6}}, "with pure p spin": {"all_electron_a_in_HSE06_MHz": -58.8, "VASP's_error_percent": {"HSE06": 5, "r²SCAN": 69, "PBEsol": 19}}, "VASP's_error_in_b_in_HSE06_percent": 2}}, "¹¹⁹Sn": {"I": "1/2", "γ/2π_MHz/T": -15.966, "natural_abundance_percent": 8.59, "tests_on_radicals": {"with s-like spin": {"all_electron_a_in_HSE06_MHz": -4108, "VASP's_error_percent": {"HSE06": -2, "r²SCAN": -3, "PBEsol": 4}}, "with pure p spin": {"all_electron_a_in_HSE06_MHz": -1134, "VASP's_error_percent": {"HSE06": -9, "r²SCAN": -22, "PBEsol": 8}}, "VASP's_error_in_b_in_HSE06_percent": 0}}}, "about_the_shells": "No symmetry was imposed on the runs. The approximate point group has those of the crystal's operations that keep the nearby atoms within 0.07 Å (0.2 Å in a flexible network, if its bonds match), and the main spins and their couplings within 15%, in HSE06 or on a mesh if one was run. Spins and tensors are averaged over it, since the supercell and its k-point often have less symmetry than the defect. Where they split like nuclei by more than that, the group found is too low. A shell is the nuclei of one element that lie about as far from the defect's middle and whose principal values match within about 5% of the largest, by symmetry or by chance. Its values are their mean, and its place, neighbours and axis are those of one of them. Only the defect's own atoms, those with the most spin and the most strongly coupled are given, and none that lies nearly as close to the defect's image in the next cell. The values are for one frozen structure, whose spin can be gathered on fewer atoms than ESR finds. A real centre that hops or tunnels between like distortions shows their average, and one on another of the host's sites may differ.", "approximate_point_group": "C1", "shells": [{"nucleus": "¹⁹F", "count": 1, "role": "the defect's own", "place_Å": "0.50 0.50 0.89", "from_the_nearest_atom_with_the_most_spin_Å": 4.54, "neighbours": "2 Sn at 2.05 to 2.07 Å", "spin_on_each_atom": {"HSE06": 0.0, "DD-PBE0": 0.0, "r²SCAN": 0.0, "PBEsol": 0.0}, "isotropic_a_MHz": {"HSE06": -0.15, "DD-PBE0": -0.1, "r²SCAN": -0.23, "PBEsol": -0.31}, "core's_part_of_a_in_HSE06_MHz": 0.0, "axial_b_MHz": {"HSE06": 0.79, "DD-PBE0": 0.79, "r²SCAN": 0.83, "PBEsol": 0.75}, "principal_values_in_HSE06_MHz": [1.44, -1.0, -0.89], "axis_of_b_in_HSE06": "0.41 0.48 0.77"}, {"nucleus": "¹⁷O", "count": 1, "role": "the one with the most spin in HSE06", "place_Å": "-1.34 -1.65 -2.67", "neighbours": "2 Sn at 2.07 to 2.10 Å", "spin_on_each_atom": {"HSE06": 0.915, "DD-PBE0": 0.913, "r²SCAN": 0.847, "PBEsol": 0.661}, "spin_in_its_sphere_in_HSE06": {"s": 0.013, "p": 0.725}, "isotropic_a_MHz": {"HSE06": -51.1, "DD-PBE0": -50.8, "r²SCAN": -101, "PBEsol": -22.5}, "core's_part_of_a_in_HSE06_MHz": 115, "axial_b_MHz": {"HSE06": -134, "DD-PBE0": -134, "r²SCAN": -126, "PBEsol": -95.3}, "principal_values_in_HSE06_MHz": [-319, 84.6, 80.5], "axis_of_b_in_HSE06": "-0.16 0.70 0.69", "quadrupole_coupling_eQVzz/h_MHz": {"HSE06": -14.2, "DD-PBE0": -14.2, "r²SCAN": -12.9, "PBEsol": -8.32}, "η_in_HSE06": 0.69}, {"nucleus": "¹¹⁹Sn", "count": 1, "place_Å": "-2.95 -2.92 -2.46", "from_the_nearest_atom_with_the_most_spin_Å": 2.07, "neighbours": "6 O at 2.02 to 2.08 Å", "spin_on_each_atom": {"HSE06": -0.007, "DD-PBE0": -0.006, "r²SCAN": -0.007, "PBEsol": -0.006}, "spin_in_its_sphere_in_HSE06": {"s": -0.006, "p": -0.008, "f": 0.003}, "isotropic_a_MHz": {"HSE06": 240, "DD-PBE0": 238, "r²SCAN": 252, "PBEsol": 246}, "axial_b_MHz": {"HSE06": 5.29, "DD-PBE0": 5.24, "r²SCAN": 5.52, "PBEsol": 4.1}, "principal_values_in_HSE06_MHz": [251, 239, 231], "axis_of_b_in_HSE06": "0.77 0.60 -0.22"}, {"nucleus": "¹¹⁹Sn", "count": 1, "place_Å": "-0.41 -0.41 -4.07", "from_the_nearest_atom_with_the_most_spin_Å": 2.1, "neighbours": "6 O at 1.93 to 2.12 Å", "spin_on_each_atom": {"HSE06": -0.005, "DD-PBE0": -0.005, "r²SCAN": -0.006, "PBEsol": -0.006}, "spin_in_its_sphere_in_HSE06": {"s": -0.004, "p": -0.007, "d": -0.001, "f": 0.002}, "isotropic_a_MHz": {"HSE06": 160, "DD-PBE0": 159, "r²SCAN": 178, "PBEsol": 217}, "axial_b_MHz": {"HSE06": 6.07, "DD-PBE0": 6.02, "r²SCAN": 6.11, "PBEsol": 4.86}, "principal_values_in_HSE06_MHz": [172, 154, 153], "axis_of_b_in_HSE06": "0.58 0.60 -0.55"}, {"nucleus": "¹⁷O", "count": 1, "place_Å": "-1.95 -3.79 -4.06", "from_the_nearest_atom_with_the_most_spin_Å": 2.63, "neighbours": "3 Sn at 2.07 to 2.08 Å", "spin_on_each_atom": {"HSE06": 0.061, "DD-PBE0": 0.061, "r²SCAN": 0.082, "PBEsol": 0.101}, "spin_in_its_sphere_in_HSE06": {"s": 0.002, "p": 0.056}, "isotropic_a_MHz": {"HSE06": -12.8, "DD-PBE0": -12.7, "r²SCAN": -15.9, "PBEsol": -8.11}, "core's_part_of_a_in_HSE06_MHz": 9.27, "axial_b_MHz": {"HSE06": -11.4, "DD-PBE0": -11.5, "r²SCAN": -14.6, "PBEsol": -16.5}, "principal_values_in_HSE06_MHz": [-35.6, -1.76, -1.09], "axis_of_b_in_HSE06": "0.36 0.80 0.49", "quadrupole_coupling_eQVzz/h_MHz": {"HSE06": 5.84, "DD-PBE0": 5.82, "r²SCAN": 5.26, "PBEsol": 5.0}, "η_in_HSE06": 0.12}, {"nucleus": "¹¹⁹Sn", "count": 1, "place_Å": "-2.86 -2.85 -5.66", "from_the_nearest_atom_with_the_most_spin_Å": 3.57, "neighbours": "6 O at 2.06 to 2.08 Å", "spin_on_each_atom": {"HSE06": -0.001, "DD-PBE0": -0.001, "r²SCAN": -0.001, "PBEsol": -0.001}, "spin_in_its_sphere_in_HSE06": {"s": -0.001, "p": -0.001}, "isotropic_a_MHz": {"HSE06": 23.8, "DD-PBE0": 23.7, "r²SCAN": 35.1, "PBEsol": 36.3}, "axial_b_MHz": {"HSE06": -0.86, "DD-PBE0": -0.85, "r²SCAN": -1.01, "PBEsol": -0.83}, "principal_values_in_HSE06_MHz": [25.3, 24.1, 22.1], "axis_of_b_in_HSE06": "0.18 0.63 0.76"}, {"nucleus": "¹¹⁹Sn", "count": 1, "place_Å": "-0.48 -5.25 -4.07", "from_the_nearest_atom_with_the_most_spin_Å": 3.95, "neighbours": "6 O at 2.03 to 2.07 Å", "spin_on_each_atom": {"HSE06": 0.0, "DD-PBE0": 0.0, "r²SCAN": 0.0, "PBEsol": 0.0}, "isotropic_a_MHz": {"HSE06": 21.4, "DD-PBE0": 21.2, "r²SCAN": 31.8, "PBEsol": 33.0}, "axial_b_MHz": {"HSE06": -0.3, "DD-PBE0": -0.3, "r²SCAN": -0.36, "PBEsol": -0.35}, "principal_values_in_HSE06_MHz": [21.7, 21.6, 20.8], "axis_of_b_in_HSE06": "0.26 0.79 0.56"}, {"nucleus": "¹¹⁹Sn", "count": 1, "place_Å": "-2.86 1.83 0.67", "from_the_nearest_atom_with_the_most_spin_Å": 5.05, "neighbours": "6 O at 1.97 to 2.10 Å", "spin_on_each_atom": {"HSE06": 0.0, "DD-PBE0": 0.0, "r²SCAN": 0.0, "PBEsol": -0.001}, "isotropic_a_MHz": {"HSE06": 12.3, "DD-PBE0": 12.0, "r²SCAN": 26.1, "PBEsol": 51.2}, "axial_b_MHz": {"HSE06": -0.86, "DD-PBE0": -0.87, "r²SCAN": -1.12, "PBEsol": -0.72}, "principal_values_in_HSE06_MHz": [13.2, 13.2, 10.6], "axis_of_b_in_HSE06": "-0.44 0.44 0.78"}], "agreement_between_methods": {"about": "Each is against HSE06. The overlap is 1 − Σ|s − s′|/Σ(|s| + |s′|) over all atoms, and is 1 where their spins are the same. The counts and the mean are over the shells above that have a principal value of 5 MHz or more in HSE06, and the mean is of the changes' sizes, in the principal value whose axis lies nearest to that of HSE06's largest. DD-PBE0 has nearly HSE06's share of exact exchange in this host, so their agreement is little test.", "DD-PBE0": {"overlap_of_the_atoms'_spins": 1.0, "shells_with_the_same_sign_of_a": "7 of 7", "same_strongest_shell": true, "mean_change_in_the_largest_principal_value_percent": 1}, "r²SCAN": {"overlap_of_the_atoms'_spins": 0.93, "shells_with_the_same_sign_of_a": "7 of 7", "same_strongest_shell": true, "mean_change_in_the_largest_principal_value_percent": 36}, "PBEsol": {"overlap_of_the_atoms'_spins": 0.75, "shells_with_the_same_sign_of_a": "7 of 7", "same_strongest_shell": false, "mean_change_in_the_largest_principal_value_percent": 68}}, "host_crystal": {"space_group": "P4_2/mnm", "primitive_cell_Å": ["0.0000 0.0000 3.2007", "4.7596 0.0000 0.0000", "0.0000 4.7596 0.0000"], "supercell_matrix": [[-2, 2, -1], [2, -1, -2], [-2, -2, 1]], "nearest_image_Å": 12.4}, "run_times": ["a rough start in PBEsol or PBEsol+U, an HSE06 relaxation, and the couplings in HSE06 and then in the three other methods, in VASP (119 atoms): 7,813 s on 16 vCPUs (AMD EPYC)."]}